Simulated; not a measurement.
{"material": "PtTe₂ on HfSeS", "family": "stacked monolayers of transition-metal dichalcogenides", "design": {"first": "HfSeS", "second": "PtTe2"}, "what": "The band offsets of one monolayer on another. The barrier for an electron is the second sheet's conduction edge less the first's, and for a hole the first's valence edge less the second's. Where a sheet's two faces are of different elements, the one named last faces the other sheet. A polar sheet's free structure may be given either way up. No sheet's stability was tested. Structures are Cartesian, in Å.", "method": "Each free sheet is relaxed in r²SCAN+rVV10 within its structure type, after a rough relaxation in PBEsol. Its band edges against the vacuum are HSE06's, with r²SCAN's shift by spin–orbit coupling. A slightly strained common cell, relaxed in r²SCAN+rVV10, adds the dipole that joining makes. It stands for a twisted or incommensurate stack, on which the spacing and binding depend. The sheets' mixing of states and screening of each other are left out, as are excitons, and an alloy is one ordered cell. All is in VASP, without spin polarisation.", "check_against_measurements": {"summary": "Five measured barriers for electrons, all between dichalcogenides of Mo, W or Pt, were missed by 0.07 eV on average, and the difference between two that share a sheet by 0.13 eV, against 0.29 for predicting no change. Three are differences of excitons' energies that neglect their binding, so are probably too small (Baranowski 2017, Catanzaro 2023, Zhao 2024), one is converted from a valence offset (Li 2021, with Goryca 2019's gaps), and the only one from tunnelling spectra was missed by 0.26 eV (Zhang 2025). No polar sheet, no sheet of Zr, Hf or Pd, and no gap or binding energy was checked.", "properties": {"barrier for electrons": {"bar": "missed, with only five measured junctions and four independent changes, where it asks for six of each (their error in a change was 0.13 eV, against 0.29 for predicting none)", "least_change_taken_as_resolved": "0.3 eV"}}, "failed": {"barrier for holes": "an error in a change of 1.12 eV, against a bar of 0.35 and 1.07 for predicting no change, mostly through three doubtful measurements among nine"}}, "caution": "Some of these results are doubtful; see the notes after them.", "first": {"name": "HfSeS", "formula": "HfSeS", "structure_type": "octahedra, like CdI₂", "edges_against_the_facing_vacuum_eV": {"r2SCAN": {"valence": -6.076, "conduction": -4.917}, "HSE06": {"valence": -6.325, "conduction": -4.769}, "HSE06_with_spin_orbit_shift": {"valence": -6.178, "conduction": -4.767}}, "edges_in_this_cell's_zone": ["Γ", "M"], "gap_eV": 1.411, "least_direct_gap_eV": 2.289, "vacuum_rise_from_far_to_facing_side_eV": -0.069, "before_relaxing": {"symbols": ["S", "Hf", "Se"], "cell": [[3.6465, 0.0, 0.0], [-1.82325, 3.157962, 0.0], [0.0, 0.0, 17.129279]], "positions": [[-0.0, 2.105308, 7.0], [0.0, 0.0, 8.438812], [1.82325, 1.052654, 10.129279]]}, "relaxed": {"symbols": ["S", "Hf", "Se"], "cell": [[3.689182, 0.0, 0.0], [-1.844591, 3.194925, 0.0], [0.0, 0.0, 16.992775]], "positions": [[-0.0, 2.12995, 7.0], [-0.0, 0.0, 8.385896], [1.844591, 1.064975, 9.992775]]}}, "second": {"name": "PtTe2", "formula": "PtTe2", "structure_type": "octahedra, like CdI₂", "edges_against_the_facing_vacuum_eV": {"r2SCAN": {"valence": -4.886, "conduction": -4.085}, "HSE06": {"valence": -4.987, "conduction": -3.945}, "HSE06_with_spin_orbit_shift": {"valence": -4.587, "conduction": -3.94}}, "edges_in_this_cell's_zone": ["Γ", "0.79 Å⁻¹ from Γ"], "gap_eV": 0.646, "least_direct_gap_eV": 1.376, "vacuum_rise_from_far_to_facing_side_eV": 0.0, "before_relaxing": {"symbols": ["Te", "Pt", "Te"], "cell": [[3.9182, 0.0, 0.0], [-1.9591, 3.393261, 0.0], [0.0, 0.0, 17.092035]], "positions": [[0.0, 2.262174, 7.0], [0.0, 0.0, 8.546017], [1.9591, 1.131087, 10.092035]]}, "relaxed": {"symbols": ["Te", "Pt", "Te"], "cell": [[3.96068, 0.0, 0.0], [-1.98034, 3.43005, 0.0], [0.0, 0.0, 16.809308]], "positions": [[-0.0, 2.2867, 7.0], [-0.0, 0.0, 8.404654], [1.98034, 1.14335, 9.809308]]}}, "alignment": "type II or III, which this method doesn't settle. In the free sheets the conduction edge of HfSeS is 0.18 eV below the valence edge of PtTe₂, and with the dipole it is 0.00 eV above", "barriers_from_first_into_second_eV": {"electron": 0.643, "hole": -1.408}, "stack": {"principal_strains": [[0.0159, 0.0159], [-0.0151, -0.0151]], "spacing_A": 3.542, "rigid_binding_meV_per_A2": 14.07, "rise_of_second_sheet_by_the_dipole_eV": -0.183, "before_relaxing": {"symbols": ["S", "Hf", "Se", "S", "Hf", "Se", "S", "Hf", "Se", "S", "Hf", "Se", "S", "Hf", "Se", "S", "Hf", "Se", "S", "Hf", "Se", "S", "Hf", "Se", "S", "Hf", "Se", "S", "Hf", "Se", "S", "Hf", "Se", "S", "Hf", "Se", "S", "Hf", "Se", "Te", "Pt", "Te", "Te", "Pt", "Te", "Te", "Pt", "Te", "Te", "Pt", "Te", "Te", "Pt", "Te", "Te", "Pt", "Te", "Te", "Pt", "Te", "Te", "Pt", "Te", "Te", "Pt", "Te", "Te", "Pt", "Te", "Te", "Pt", "Te", "Te", "Pt", "Te"], "cell": [[13.512488, 0.0, 0.0], [6.756245, 11.702158, 0.0], [0.0, 0.0, 23.294083]], "positions": [[11.953356, 9.301716, 9.992775], [10.394223, 10.801992, 8.606879], [9.874511, 8.701605, 7.0], [15.591333, 8.40155, 9.992775], [14.0322, 9.901826, 8.606879], [13.512489, 7.801439, 7.0], [5.716823, 7.501383, 9.992775], [17.670177, 9.00166, 8.606879], [17.150466, 6.901273, 7.0], [9.3548, 6.601217, 9.992775], [7.795667, 8.101494, 8.606879], [7.275956, 6.001107, 7.0], [12.992777, 5.701051, 9.992775], [11.433644, 7.201328, 8.606879], [10.913933, 5.100941, 7.0], [3.118267, 4.800885, 9.992775], [15.071622, 6.301162, 8.606879], [14.551911, 4.200775, 7.0], [6.756244, 3.900719, 9.992775], [5.197111, 5.400996, 8.606879], [4.6774, 3.300609, 7.0], [10.394222, 3.000553, 9.992775], [8.835089, 4.50083, 8.606879], [8.315377, 2.400443, 7.0], [14.032199, 2.100387, 9.992775], [12.473066, 3.600664, 8.606879], [11.953355, 1.500277, 7.0], [4.157689, 1.200221, 9.992775], [2.598556, 2.700498, 8.606879], [2.078844, 0.600111, 7.0], [7.795666, 0.300055, 9.992775], [6.236533, 1.800332, 8.606879], [12.473067, 11.402103, 7.0], [18.189889, 11.102048, 9.992775], [9.87451, 0.900166, 8.606879], [16.111044, 10.501937, 7.0], [8.315378, 10.201882, 9.992775], [0.0, 0.0, 8.606879], [6.236534, 9.601771, 7.0], [16.07457, 7.971439, 16.294083], [17.200611, 9.921799, 14.889429], [14.94853, 9.921799, 13.484775], [12.696448, 6.021079, 16.294083], [13.822489, 7.971439, 14.889429], [11.570407, 7.971439, 13.484775], [12.696447, 2.12036, 16.294083], [13.822488, 4.070719, 14.889429], [11.570407, 4.070719, 13.484775], [9.318326, 7.971439, 16.294083], [10.444367, 9.921799, 14.889429], [8.192286, 9.921799, 13.484775], [9.318326, 4.070719, 16.294083], [10.444367, 6.021079, 14.889429], [8.192285, 6.021079, 13.484775], [9.318325, 0.17, 16.294083], [10.444366, 2.12036, 14.889429], [8.192285, 2.12036, 13.484775], [5.940204, 6.021079, 16.294083], [7.066245, 7.971439, 14.889429], [4.814164, 7.971439, 13.484775], [5.940204, 2.12036, 16.294083], [7.066244, 4.070719, 14.889429], [4.814163, 4.070719, 13.484775], [12.696448, 9.921799, 16.294083], [7.066244, 0.17, 14.889429], [4.814163, 0.17, 13.484775], [2.562082, 4.070719, 16.294083], [3.688123, 6.021079, 14.889429], [14.948529, 6.021079, 13.484775], [2.562081, 0.17, 16.294083], [3.688122, 2.12036, 14.889429], [1.436041, 2.12036, 13.484775], [5.940204, 9.921799, 16.294083], [0.31, 0.17, 14.889429], [11.570407, 0.17, 13.484775]]}, "relaxed": {"symbols": ["S", "Hf", "Se", "S", "Hf", "Se", "S", "Hf", "Se", "S", "Hf", "Se", "S", "Hf", "Se", "S", "Hf", "Se", "S", "Hf", "Se", "S", "Hf", "Se", "S", "Hf", "Se", "S", "Hf", "Se", "S", "Hf", "Se", "S", "Hf", "Se", "S", "Hf", "Se", "Te", "Pt", "Te", "Te", "Pt", "Te", "Te", "Pt", "Te", "Te", "Pt", "Te", "Te", "Pt", "Te", "Te", "Pt", "Te", "Te", "Pt", "Te", "Te", "Pt", "Te", "Te", "Pt", "Te", "Te", "Pt", "Te", "Te", "Pt", "Te", "Te", "Pt", "Te"], "cell": [[13.512488, 0.0, 0.0], [6.756245, 11.702158, 0.0], [0.0, 0.0, 23.363199]], "positions": [[11.954555, 9.306037, 9.945162], [10.394748, 10.803033, 8.580751], [9.876718, 8.70126, 7.000153], [15.592379, 8.399459, 9.947741], [14.032491, 9.902873, 8.582462], [13.51285, 7.80141, 7.000918], [5.723597, 7.498639, 9.940768], [17.670742, 9.001194, 8.580881], [17.150493, 6.899945, 7.001466], [9.359114, 6.602166, 9.946115], [7.79654, 8.101203, 8.580593], [7.277952, 5.999587, 7.00074], [12.99183, 5.701854, 9.949546], [11.433275, 7.201608, 8.581916], [10.913979, 5.100426, 7.001423], [3.118562, 4.801203, 9.950085], [15.071888, 6.300855, 8.582604], [14.551423, 4.202205, 7.001384], [6.758499, 3.901006, 9.953399], [5.198277, 5.400362, 8.582892], [4.677817, 3.302191, 7.001184], [10.391465, 2.996689, 9.948896], [8.834672, 4.500232, 8.583263], [8.314655, 2.399626, 7.001171], [14.026293, 2.100253, 9.938202], [12.471881, 3.60037, 8.581928], [11.951714, 1.50031, 7.00052], [4.154875, 1.205918, 9.944617], [2.598732, 2.700717, 8.581587], [2.079133, 0.60193, 7.000154], [7.793823, 0.299625, 9.951439], [6.236819, 1.800908, 8.583543], [12.4739, 11.403642, 7.000971], [18.188649, 11.096741, 9.936383], [9.873818, 0.899992, 8.58228], [16.109335, 10.500954, 7.000819], [8.317085, 10.204542, 9.930909], [-0.000218, -2.1e-05, 8.579802], [6.236267, 9.600961, 7.0], [16.074851, 7.971122, 16.359619], [17.199521, 9.922794, 14.924882], [14.947198, 9.925206, 13.483944], [12.695457, 6.021204, 16.359438], [13.822948, 7.970958, 14.922209], [11.568705, 7.967599, 13.485937], [12.696382, 2.121197, 16.360868], [13.822464, 4.071831, 14.923101], [11.570319, 4.07144, 13.484294], [9.317926, 7.970073, 16.360883], [10.446056, 9.920754, 14.925198], [8.191138, 9.918735, 13.498192], [9.317352, 4.071214, 16.362545], [10.442948, 6.021016, 14.922409], [8.186699, 6.017231, 13.486118], [9.31768, 0.171846, 16.362158], [10.443492, 2.122692, 14.924854], [8.192006, 2.12277, 13.481898], [5.938889, 6.019365, 16.362015], [7.06434, 7.969514, 14.92607], [4.809651, 7.973483, 13.490118], [5.941725, 2.119702, 16.363199], [7.065318, 4.069911, 14.924465], [4.816211, 4.068444, 13.482942], [12.697987, 9.92248, 16.360478], [7.067354, 0.170387, 14.922906], [4.817915, 0.167302, 13.487139], [2.563268, 4.070279, 16.360427], [3.686452, 6.01964, 14.921882], [14.949127, 6.021602, 13.482536], [2.562995, 0.169812, 16.361355], [3.689986, 2.119382, 14.924971], [1.442195, 2.120754, 13.491367], [5.94, 9.92224, 16.360914], [0.309935, 0.171084, 14.925513], [11.56981, 0.176414, 13.492948]]}}, "notes_on_the_results": {"warnings": ["Whatever its alignment is said to be, the junction has next to no gap, by HSE06's or r²SCAN's edges or at the k-points of the strained stack. Electrons can then cross between the sheets, which the stack's coarse k-mesh counts badly, so the dipole, the barriers and the type of alignment are unreliable."]}, "run_times": ["r²SCAN+rVV10 relaxation of a free sheet in VASP, on 9×9 k-points (3 atoms): 1,118 s on 16 vCPUs (AMD EPYC).", "r²SCAN and HSE06 bands of a free sheet in VASP, on 12×12 k-points, 2 runs (3 atoms): 145 to 158 s each on 16 vCPUs (Intel Xeon).", "r²SCAN bands of a free sheet with spin–orbit coupling in VASP, on 24×24 k-points, 2 runs (3 atoms): 163 to 318 s each on 16 vCPUs (Intel Xeon).", "r²SCAN+rVV10 relaxation of a free sheet in VASP, on 8×8 k-points (3 atoms): 242 s on 16 vCPUs (AMD EPYC).", "r²SCAN+rVV10 search for the stack's spacing in VASP, on 2×2 k-points (75 atoms): 2,295 s on 60 vCPUs (AMD EPYC).", "r²SCAN+rVV10 relaxation of the stack in VASP, on 2×2 k-points (75 atoms): 1,038 s on 60 vCPUs (Intel Xeon).", "r²SCAN+rVV10 energy and dipole of the stack in VASP, on 2×2 k-points (75 atoms): 846 s on 60 vCPUs (AMD EPYC).", "r²SCAN+rVV10 energy and dipole of the stack's lower sheet in VASP, on 2×2 k-points (39 atoms): 469 s on 60 vCPUs (AMD EPYC).", "r²SCAN+rVV10 energy and dipole of the stack's upper sheet in VASP, on 2×2 k-points (36 atoms): 190 s on 60 vCPUs (Intel Xeon)."]}